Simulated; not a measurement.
{"formula": "SrAg2PuCl8", "space_group": "P-1", "property": "electric field gradients and quadrupole couplings", "method": {"name": "r²SCAN+U (U = 1 eV on Pu)", "program": "dft", "known_error": "In our tests on 74 crystals, none a known magnet or with a U, 83 quadrupole couplings lay typically 10% from the measured ones, but small ones can be far off, and in four salts with nearly degenerate d orbitals Fe's Mössbauer splittings were mostly 1.6 to 3 times too large."}, "notes": ["The gradients are for atoms at rest. Vzz is the tensor's principal value of largest size. A coupling is the size of eQVzz/h, for the isotope's tabulated quadrupole moment Q (Stone, IAEA, INDC(NDS)-0833, 2021). A site's number counts its element's sites in the structure's order.", "Spin–orbit coupling is left out, which can move the gradients at and beside Pu. In our tests it moved some heavy elements' by next to nothing, and Bi's in Bi₂Se₃ by over half.", "The gradients are those of the magnetic state, whose order, uneven filling of the orbitals or slight distortion can give a site a gradient or an asymmetry that the structure's symmetry forbids. Where it makes a site's atoms differ, the largest is given. An NQR line leaves out the hyperfine field of that order, which would split it.", "The remaining notes are on the crystal's structure and ground state.", "r²SCAN+U can choose the wrong magnetic order, or give one to a crystal that really has none."], "caution": "Some of these results are doubtful; see the notes after them.", "structure": {"cell": {"a": 6.263, "b": 6.431, "c": 8.539, "alpha": 91.74, "beta": 92.88, "gamma": 91.2}, "sites": [["Ag", "2i", 0.4664, 0.4762, 0.7651], ["Sr", "1a", 0, 0, 0], ["Pu", "1b", 0, 0, 0.5], ["Cl", "2i", 0.2177, 0.8263, 0.2771], ["Cl", "2i", 0.2344, 0.8442, 0.7317], ["Cl", "2i", 0.2644, 0.3219, 0.5128], ["Cl", "2i", 0.276, 0.3495, 0.02]], "relaxed_in": "r²SCAN+U (U = 1 eV on Pu)", "starting_structure": "a calculated one from the Alexandria database"}, "values": {"sites": {"Ag": {"Vzz_1e21_V_per_m2": -5.52, "asymmetry": 0.7}, "Sr": {"Vzz_1e21_V_per_m2": -6.12, "asymmetry": 0.9, "isotope": "87Sr", "quadrupole_coupling_size_MHz": 45.1, "highest_NQR_line_MHz": 7.0}, "Pu": {"Vzz_1e21_V_per_m2": null}, "Cl1": {"Vzz_1e21_V_per_m2": 7.11, "asymmetry": 0.76, "Vzz_axis": "at 18° to its shortest bond (to Pu)", "isotope": "35Cl", "quadrupole_coupling_size_MHz": 14.0, "highest_NQR_line_MHz": 7.67}, "Cl2": {"Vzz_1e21_V_per_m2": 6.79, "asymmetry": 0.76, "Vzz_axis": "at 21° to its shortest bond (to Pu)", "isotope": "35Cl", "quadrupole_coupling_size_MHz": 13.4, "highest_NQR_line_MHz": 7.32}, "Cl3": {"Vzz_1e21_V_per_m2": -7.41, "asymmetry": 0.7, "Vzz_axis": "at 87° to its shortest bond (to Ag)", "isotope": "35Cl", "quadrupole_coupling_size_MHz": 14.6, "highest_NQR_line_MHz": 7.9}, "Cl4": {"Vzz_1e21_V_per_m2": -6.47, "asymmetry": 0.75, "Vzz_axis": "at 86° to its shortest bond (to Ag)", "isotope": "35Cl", "quadrupole_coupling_size_MHz": 12.8, "highest_NQR_line_MHz": 6.97}}}, "ground_state": {"method": "r²SCAN+U", "program": "dft", "energy_above_hull_meV_per_atom": 43, "magnetic_order": "antiferromagnetic", "kind_of_order_is_decided_in_this_method": false}, "notes_on_the_results": {"notes": ["In 10²¹ V/m², Vzz comes out as −21.4 (asymmetry 0.70) at Pu. That isn't given as a value, since the f shell may be partly filled, and this calculation can't be relied on for which of its orbitals are filled.", "By Löwdin's projections, Cl1's p orbital along the axis of Vzz holds 1.72 electrons, and the two across it 1.83 each on average; Cl2's p orbital along the axis of Vzz holds 1.73 electrons, and the two across it 1.83 each on average; Cl3's p orbital along the axis of Vzz holds 1.87 electrons, and the two across it 1.76 each on average. These counts move charge from anions to cations, so they compare only between sites with like neighbours, and to about 0.03 electron. In our tests an imbalance of under 0.2 electron followed the gradient poorly.", "Where the asymmetry is near 1, Vzz's sign and axis say little.", "The remaining notes are on the crystal's structure and ground state.", "The ground state's moments on plutonium are the spins alone, without the orbital moments that spin–orbit coupling brings. The real moments on plutonium, and their order, may be quite different, or they may vanish.", "The magnetic order is undecided, since the lowest states are too close to rank with confidence.", "The gap depends on the order: in r²SCAN+U and on the same k-points, another state, with a net moment of 4.0 μB per formula unit, has a gap that is 0.06 eV narrower.", "The electrons with a U may settle in several states, and this is the lowest that a search found in this cell."]}, "run_times": {"this_property": ["r²SCAN+U single point with electric field gradients (24 atoms, 60 k-points, spin-polarised): 94 s on 16 vCPUs (Intel Xeon).", "r²SCAN+U single point (24 atoms, 60 k-points, spin-polarised): 2.2 min on 16 vCPUs (Intel Xeon).", "Together these used 61 vCPU-minutes."]}}